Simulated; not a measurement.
{"formula": "SrBi2Al2O7", "space_group": "R32", "property": "phonon spectrum", "method": {"name": "harmonic phonons by finite displacements in r²SCAN", "program": "The DFT code for the forces and phonopy 4.13 for the dynamical matrices, with our own scripts for the force constants, their interpolation and the sums", "known_error": "In our tests of r²SCAN on insulators without moments, the highest optical frequency at Γ, without any longitudinal shift, was typically 1.3% from the measured one (91 crystals) and the entropy at 298 K 1.2% (62), with nine in ten within about 6 and 4%, but one soft polar mode was 30% too low. Those tests had phonopy's usual interpolation, and not this one, which hasn't been tested against measurement. It's least sure for the softest sound waves, which it can make too stiff or too soft, and so for the displacements, above all in layers, chains or molecules."}, "notes": ["The force constants are from frozen waves at 4 distinct wavevectors, on a superlattice that is at least 10 Å across.", "The LO–TO splitting is from Born charges and ε∞ found by perturbation theory with r²SCAN.", "The optical frequencies at Γ are without the shift of the longitudinal modes.", "The sums over the modes are given whether or not the crystal survives to each temperature, and leave out anharmonicity and thermal expansion.", "An instability between the calculated wavevectors could be missed, as could a weak one to a uniform strain.", "The Debye temperature is that of a Debye spectrum with the same mean frequency, and can lie far from the usual one, which rests on the sound waves.", "Wavevectors q are in the reciprocal axes of the conventional cell.", "The vibrations are calculated without spin–orbit coupling, which can shift them with such heavy atoms.", "The remaining notes are on the crystal's structure and ground state.", "With spin–orbit coupling a gap in r²SCAN is usually too narrow, so it needn't be nearer the real one than the gap without."], "values": {"has_imaginary_modes": false, "highest_frequency_cm-1": 949, "optical_frequencies_at_gamma_cm-1": [36, 36, 69, 69, 95, 126, 126, 155, 175, 205, 205, 235, 235, 243, 259, 346, 346, 382, 382, 421, 518, 518, 528, 528, 535, 639, 707, 716, 716, 717, 717, 723, 926], "highest_longitudinal_frequency_at_gamma_cm-1": 949, "frequencies_at_zone_boundary_cm-1": {"q = (0, 0, 3/2)": [28, 28, 39, 39, 75, 77, 91, 91, 119, 119, 175, 182, 189, 189, 221, 240, 240, 278, 353, 353, 377, 377, 421, 517, 517, 528, 528, 606, 641, 704, 716, 716, 717, 717, 725, 948], "q = (0, 1/2, 1)": [38, 49, 59, 69, 69, 101, 104, 114, 121, 128, 130, 151, 193, 211, 229, 231, 255, 276, 330, 335, 376, 380, 413, 524, 531, 548, 564, 571, 586, 695, 718, 722, 732, 769, 777, 922], "q = (1/2, 0, 1/2)": [49, 53, 55, 62, 78, 80, 102, 110, 124, 132, 139, 141, 200, 216, 233, 239, 242, 273, 324, 339, 372, 385, 413, 525, 525, 555, 557, 574, 588, 695, 717, 722, 732, 768, 782, 919]}, "dispersion_cm-1": {"(ζ, 0, 0)": {"ζ = 0": [0, 0, 0, 36, 43, 69, 75, 95, 126, 141, 155, 175, 205, 220, 235, 236, 243, 259, 346, 353, 382, 391, 421, 518, 521, 528, 535, 560, 639, 707, 716, 716, 717, 723, 805, 926], "ζ = 3/4*": [41, 44, 54, 60, 69, 79, 95, 111, 116, 129, 143, 154, 205, 214, 223, 234, 245, 273, 340, 348, 375, 384, 416, 521, 525, 543, 546, 574, 609, 698, 716, 720, 728, 748, 769, 931], "ζ = 3/2": [38, 49, 59, 69, 69, 101, 104, 114, 121, 128, 130, 151, 193, 211, 229, 231, 255, 276, 330, 335, 376, 380, 413, 524, 531, 548, 564, 571, 586, 695, 718, 722, 732, 769, 777, 922]}, "(ζ, ζ, 0)": {"ζ = 0": [0, 0, 0, 36, 43, 69, 75, 95, 126, 141, 155, 175, 205, 220, 235, 236, 243, 259, 346, 353, 382, 391, 421, 518, 521, 528, 535, 560, 639, 707, 716, 716, 717, 723, 805, 926], "ζ = 1/3*": [47, 57, 61, 72, 78, 84, 106, 111, 124, 126, 130, 142, 190, 217, 225, 238, 258, 273, 332, 336, 374, 376, 410, 525, 529, 558, 564, 570, 579, 696, 725, 731, 734, 768, 768, 919], "ζ = 1/2": [38, 49, 59, 69, 69, 101, 104, 114, 121, 128, 130, 151, 193, 211, 229, 231, 255, 276, 330, 335, 376, 380, 413, 524, 531, 548, 564, 571, 586, 695, 718, 722, 732, 769, 777, 922]}, "(0, 0, ζ)": {"ζ = 0": [0, 0, 0, 36, 36, 69, 69, 95, 126, 126, 169, 196, 205, 205, 235, 235, 243, 260, 346, 346, 382, 382, 421, 518, 518, 528, 528, 606, 639, 707, 716, 716, 717, 717, 723, 949], "ζ = 3/4*": [15, 20, 38, 44, 44, 68, 84, 92, 121, 128, 170, 191, 196, 196, 229, 234, 242, 272, 349, 349, 379, 380, 421, 517, 518, 527, 529, 606, 640, 706, 716, 716, 717, 717, 724, 949], "ζ = 3/2": [28, 28, 39, 39, 75, 77, 91, 91, 119, 119, 175, 182, 189, 189, 221, 240, 240, 278, 353, 353, 377, 377, 421, 517, 517, 528, 528, 606, 641, 704, 716, 716, 717, 717, 725, 948]}}, "density_of_states": {"bin_width_cm-1": 50, "percent_of_modes": [5, 14, 13, 3, 11, 4, 5, 6, 3, 0, 8, 7, 1, 3, 9, 5, 0, 0, 3]}, "mean_frequency_cm-1": 361, "mean_frequency_by_element_cm-1": {"Sr": 125, "Bi": 111, "Al": 480, "O": 432}, "debye_temperature_of_the_mean_frequency_K": 693, "widest_gap_cm-1": 114, "branch_groups": [{"branches": 18, "range_cm-1": [0, 278], "kinetic_energy_percent": {"O": 45, "Bi": 31, "Sr": 16}}, {"branches": 2, "range_cm-1": [324, 353], "kinetic_energy_percent": {"O": 56, "Al": 40}}, {"branches": 2, "range_cm-1": [372, 391], "kinetic_energy_percent": {"O": 70, "Al": 28}}, {"branches": 1, "range_cm-1": [410, 421], "kinetic_energy_percent": {"O": 53, "Al": 44}}, {"branches": 6, "range_cm-1": [517, 641], "kinetic_energy_percent": {"O": 83, "Al": 13}}, {"branches": 1, "range_cm-1": [695, 707], "kinetic_energy_percent": {"O": 90}}, {"branches": 5, "range_cm-1": [716, 805], "kinetic_energy_percent": {"O": 64, "Al": 36}}, {"branches": 1, "range_cm-1": [919, 949], "kinetic_energy_percent": {"O": 82, "Al": 18}}], "zero_point_energy_meV_per_atom": 67.1, "vibrational_free_energy_meV_per_atom": {"50 K": 67, "100 K": 64, "200 K": 51, "298 K": 30, "600 K": -68, "1000 K": -253}, "vibrational_entropy_J_per_K_mol_atoms": {"50 K": 3.2, "100 K": 8.2, "200 K": 16.6, "298 K": 23.4, "600 K": 38.2, "1000 K": 50.2}, "isochoric_heat_capacity_J_per_K_mol_atoms": {"50 K": 5.1, "100 K": 9.5, "200 K": 15.2, "298 K": 18.7, "600 K": 22.9, "1000 K": 24.1}, "isochoric_specific_heat_at_298_K_J_per_g_K": 0.334, "mean_on_site_force_constant_N_per_m": {"Sr": 94, "Bi": 325, "Al": 453, "O": 231}, "rms_displacement_along_one_axis_at_298_K_Å": {"Sr": 0.098, "Bi": 0.097, "Al": 0.091, "O": 0.126}, "rms_displacement_along_one_axis_at_0_K_Å": {"Sr": 0.042, "Bi": 0.034, "Al": 0.046, "O": 0.064}, "rms_displacement_by_axis_at_298_K_Å": {"Sr": {"c": 0.094, "perpendicular to c": 0.099}, "Bi": {"c": 0.095, "perpendicular to c": 0.098}, "Al": {"c": 0.101, "perpendicular to c": 0.086}, "O": {"c": 0.136, "perpendicular to c": 0.12}}}, "structure": {"cell": {"a": 5.433, "c": 23.368}, "sites": [["Sr", "3a", 0, 0, 0], ["Bi", "6c", 0, 0, 0.2178], ["Al", "6c", 0, 0, 0.4254], ["O", "3b", 0, 0, 0.5], ["O", "18f", 0.0094, 0.3777, 0.0681]], "relaxed_in": "r²SCAN", "starting_structure": "a calculated one from the Open Quantum Materials Database"}, "ground_state": {"method": "r²SCAN", "program": "dft", "energy_above_hull_meV_per_atom": 63, "magnetic_order": "none"}, "notes_on_the_results": {"notes": ["For the interpolation, each force constant, apart from the dipoles' part, which is summed by Ewald's method, is shared among its pair's periodic images, with weights that fall as the seventh power of their distance, and the shares are then adjusted to meet Born and Huang's conditions of rotational invariance and zero stress. That leaves the modes at the superlattice's own wavevectors as they were calculated.", "The zone's boundary is listed only where a wave doubles the cell. The softest mode there has 71% of its kinetic energy on Bi and 15% on O, and moves the atoms mostly perpendicular to c.", "The dispersion's lines are in the reciprocal axes of the conventional cell, and run from Γ up to the wave that doubles the primitive cell. A point with * is interpolated, which is least sure for the lowest branches, and can make a real mode imaginary, or an imaginary one real. At ζ = 0 the longitudinal modes have their shift for that direction.", "The remaining notes are on the crystal's structure and ground state.", "Without spin–orbit coupling, a wide gap in r²SCAN of an oxide of Bi is typically within about 10% of the measured edge of absorption."]}, "run_times": {"this_property": ["r²SCAN single point, 15 runs (12 atoms, 128 k-points): 16 to 55 s each on 4 vCPUs, summing to 7.8 min.", "r²SCAN single point, 44 runs (24 atoms, 64 k-points): 9 to 23 s each on 16 vCPUs, summing to 11 min.", "r²SCAN DFPT permittivity and Born charges with their ground state (12 atoms, 49 k-points, further k-points of its own for the field's response): 11 s on 16 vCPUs (AMD EPYC).", "phonopy, phonon spectrum and thermal properties from given force constants (12 atoms): 6 s on 4 vCPUs (Intel Xeon).", "phonopy, phonon spectrum and thermal properties from given force constants (12 atoms): 14 s on 1 vCPU (Intel Xeon).", "phonopy, phonon density of states from given force constants (12 atoms): 5 s on 1 vCPU (Intel Xeon).", "phonopy, phonon dispersion from given force constants (12 atoms): 1 s on 1 vCPU (Intel Xeon).", "Together these used 3.5 vCPU-hours."]}}